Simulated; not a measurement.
{"what": "The passage of one Ga atom through monolayer 1H-WSe₂ with two Se vacancies, one in each face and as close as they can be.", "series": ["Metals through monolayer 1H-WSe₂ with two Se vacancies, one in each face and as close as they can be (the metal changes)", "Ga through openings in monolayer 1H-WSe₂ (the opening changes)", "Ga through sheets with two chalcogen vacancies, one in each face and as close as they can be (the sheet changes)"], "method": "Plane-wave PAW DFT in our DFT code, with a smooth cutoff about 450 eV, Gaussian smearing of 0.01 eV, a dipole correction and a search for lower electronic states at each minimum and top. Structures, and every value that names no other method, are from r²SCAN+rVV10 on Γ alone, at its own lattice constant. The values of HSE06+rVV10, rev-vdW-DF2, RPBE are single points at those structures, and not their own minima or saddles. HSE06's rVV10 has our DFT code's own fitted damping. RPBE has no dispersion. Each value under energies includes the change that r²SCAN+rVV10 gave on a Γ-centred 3×3 k-mesh. The periodic cell is neutral, with one guest, and the sheet free-standing, with no substrate, metal film or field. Energies are static, with no zero-point or thermal terms, and with collinear spin and no spin–orbit coupling.", "search": "The learned potential PET-MAD-S 1.6 proposed the structures: it dropped the atom on up to ten spots of each face (or of one, where they're alike) and put it at 16 random places in the sheet, all within 2.5 Å of the defect's middle, and relaxed 14 ways through, of which 3 had their minima relaxed in DFT. The minima and tops given here were then relaxed in r²SCAN+rVV10, with every atom free and the cell fixed, the tops by a climbing elastic band. The atom was also dropped into the widest channel in r²SCAN+rVV10 itself. The path is the lowest over all those hops, which may be joined through copies by symmetry. Hops that looked far lower than the highest weren't climbed. No path was tried on which the atom stays behind in place of one of the sheet's, so a lower route may exist.", "lab_check": "The barriers are unchecked, as we found no measured one for a metal's passage through a known opening. Against related measurements, mostly on supported sheets or bulk crystals, r²SCAN+rVV10 missed two of our marks. Taking a top under the free atom's energy plus 0.3 eV as passable, it gave 4 of 5 reported outcomes (3 of them inferred with DFT's help), but not the only one that was blocked, Au at bilayer silica. For K on graphene it gave a binding 46% (0.46 eV) stronger, and a height just over 7% lower, than those on graphite, against marks of 25% and 7%. It met our marks on 6 bond lengths in graphene's holes (1.2% off on average; 4 are EXAFS fits of N-doped carbon powders) and on adatoms' sites and magnetism (5 of 6 right, but not Co's site).", "known_errors": "The search can miss a lower path or minimum. A second one, with other random starts and twice the effort, moved 5 of 58 random cases' barriers by over 0.1 eV: one down by 0.4 eV (53%), and four up by 8 to 14%. Another learned potential led DFT to a barrier over 0.1 eV lower in 2 of 27 (by 4 to 5%), and to such a deeper minimum in 1 of 28 (by 7% of its binding). Cells about twice as large moved 10 barriers by 0.05 eV on average (1.5% of their mean, but 45% of the smallest), and their binding energies by up to 7%, though the cases that depend most on the k-mesh weren't among them. In 4 cases VASP, on the same structures, differed by up to 0.02 eV in the barrier (at most 8%) and up to 0.13 eV in the binding energy (29% of that one).", "definitions": "A minimum counts if the guest has pulled none of the sheet's atoms from its place and lies within 3.3 Å of the defect's axis, or else only where no other was found. A landing is the lowest such one that an atom dropped from that side relaxed into, which can lie within the sheet, or at which the proposed paths stopped at over 2.2 Å from the middle on that side, if the way from there has the same top. A barrier is the path's top over that landing, so it leaves out the energy to get away again afterwards. The binding energy is the free atom's and the empty sheet's, less that of the deepest minimum that counts, which needn't lie on the path. A height is over the sheet's middle plane, as that lies about the atom. The solid metal is α-Ga.", "empty_sheet": {"cell": "W27Se52", "unstrained_lattice_constant_A": 3.299, "faces_are_alike": true, "widest_straight_channel_radius_to_the_nuclei_A": 1.79, "cell_moment_muB": {"r²SCAN+rVV10": 0.0, "HSE06+rVV10": 0.0, "rev-vdW-DF2": 0.0, "RPBE": 0.0}, "highest_filled_and_lowest_empty_level_from_the_upper_vacuum_eV": {"r²SCAN+rVV10": [-5.39, -4.09], "HSE06+rVV10": [-5.62, -3.93]}, "about": "This is the lowest form that was found from starts near the plain cut. One whose atoms have hopped to other sites could be lower.", "largest_move_as_the_opening_relaxed_A": 0.29}, "free_atom_moment_muB": {"r²SCAN+rVV10": 1.0, "HSE06+rVV10": 1.0, "rev-vdW-DF2": 1.0, "RPBE": 1.0}, "energies": {"barrier_from_above_eV": {"r²SCAN+rVV10": 2.23, "HSE06+rVV10": 2.2, "rev-vdW-DF2": 2.5, "RPBE": 2.68}, "binding_energy_eV": {"r²SCAN+rVV10": 2.21, "HSE06+rVV10": 2.38, "rev-vdW-DF2": 2.11, "RPBE": 1.51}, "top_over_the_free_atom_eV": {"r²SCAN+rVV10": 0.02, "HSE06+rVV10": -0.18, "rev-vdW-DF2": 0.39, "RPBE": 1.17}, "deepest_minimum_over_the_solid_metal_eV": {"r²SCAN+rVV10": 0.82}, "top_over_the_solid_metal_eV": {"r²SCAN+rVV10": 3.05}, "deepest_minimum_over_an_adatom_on_the_perfect_sheet_eV": {"r²SCAN+rVV10": -1.28, "HSE06+rVV10": -1.45, "rev-vdW-DF2": -1.15, "RPBE": -1.04}, "top_over_an_adatom_on_the_perfect_sheet_eV": {"r²SCAN+rVV10": 0.94, "HSE06+rVV10": 0.75, "rev-vdW-DF2": 1.36, "RPBE": 1.64}}, "agreement": {"barrier_from_above": "The 4 functionals span 0.48 eV (22% of r²SCAN+rVV10's value), and agree on the sign.", "binding_energy": "The 4 functionals span 0.87 eV (39% of r²SCAN+rVV10's value), and agree on the sign.", "top_over_the_free_atom": "The 4 functionals span 1.35 eV, and differ in sign."}, "rates": {"about": "log₁₀ of the passages a second of an atom at the upper landing, by Arrhenius's law with an assumed, and not calculated, attempt frequency of 10¹³ per second. It leaves out getting away on the far side, and the atom's leaving by easier ways.", "at_100_C": {"r²SCAN+rVV10": -17.1, "HSE06+rVV10": -16.7, "rev-vdW-DF2": -20.8, "RPBE": -23.2, "spread_in_decades": 6.5}, "at_400_C": {"r²SCAN+rVV10": -3.7, "HSE06+rVV10": -3.5, "rev-vdW-DF2": -5.7, "RPBE": -7.1, "spread_in_decades": 3.6}}, "landing_from_above": {"height_A": 2.66, "nearest_neighbours_A": {"W": [3.05, 3.16, 3.16]}, "guest_hirshfeld_moment_muB": 0.05, "guest_bader_charge_e": 0.35, "largest_move_of_a_sheet_atom_A": 0.1, "cell_moment_muB": {"r²SCAN+rVV10": 1.0, "HSE06+rVV10": 1.0, "rev-vdW-DF2": 1.0, "RPBE": 1.0}, "highest_filled_and_lowest_empty_level_from_the_upper_vacuum_eV": {"r²SCAN+rVV10": [-4.71, -4.3], "HSE06+rVV10": [-4.95, -4.15]}}, "top_of_the_path": {"height_A": 1.04, "nearest_neighbours_A": {"W": [2.41, 2.51, 2.51]}, "guest_hirshfeld_moment_muB": 0.1, "guest_bader_charge_e": 0.05, "sheet_bonds_opened": ["W–W from 2.80 to 4.26 Å", "W–W from 2.81 to 4.25 Å"], "largest_move_of_a_sheet_atom_A": 1.2, "cell_moment_muB": {"r²SCAN+rVV10": 1.0, "HSE06+rVV10": 1.0, "rev-vdW-DF2": 1.0, "RPBE": 1.0}, "highest_filled_and_lowest_empty_level_from_the_upper_vacuum_eV": {"r²SCAN+rVV10": [-4.8, -4.42], "HSE06+rVV10": [-5.05, -4.26]}, "energy_of_bending_the_sheet_alone_eV": 4.06}, "path": {"about": "From above to below, in r²SCAN+rVV10, without the finer mesh. Energies count from the landing from above, and the images' include the smearing's entropy.", "steps": [{"minimum_eV": 0.0, "height_A": 2.66, "nearest_neighbours_A": {"W": [3.05, 3.16, 3.16]}}, {"hop": "climbed", "top_eV": 2.15, "images_height_A": [2.66, 2.01, 1.52, 1.04, 0.2, -0.55, -1.12, -1.77, -2.66], "images_eV": [0.0, 0.5, 1.0, 2.15, 1.47, 1.69, 1.81, 0.87, 0.0], "images_cell_moment_muB": [1.0, 1.0, 1.0, 1.0, 1.0, 1.0, 1.0, 1.0, 1.0], "its_dips_relaxed": [{"minimum_eV": 1.43, "height_A": -0.0, "nearest_neighbours_A": {"W": [2.44, 2.48, 2.56]}}]}, {"minimum_eV": 0.0, "height_A": -2.66, "nearest_neighbours_A": {"W": [3.05, 3.16, 3.16]}}], "crosses_this_far_from_the_axis_A": 0.9, "higher_paths_tops_eV": [2.72]}, "structures": {"about": "Cartesian positions in Å, from r²SCAN+rVV10, of the guest and of 24 of the sheet's atoms about its way.", "cell": [[14.846, 8.572, 0.0], [-14.846, 8.572, 0.0], [0.0, 0.0, 17.0]], "empty": ["W 3.25 -1.87 0.00", "W 1.40 0.81 0.00", "Se 3.16 0.02 1.65", "Se 3.16 0.02 -1.65", "W 4.89 0.95 0.00", "W -1.40 0.81 0.00", "W -3.27 3.76 0.00", "Se -1.59 2.73 1.65", "Se -1.59 2.73 -1.65", "W 0.00 3.75 0.00", "Se 1.59 2.73 1.65", "Se 1.59 2.73 -1.65", "W 3.27 3.76 0.00", "W -1.62 -4.71 0.00", "W -3.25 -1.87 0.00", "Se -1.56 -2.74 1.65", "Se -1.56 -2.74 -1.65", "W 1.62 -4.71 0.00", "W 0.00 -1.62 0.00", "Se 1.56 -2.74 1.65", "Se 1.56 -2.74 -1.65", "W -4.89 0.95 0.00", "Se -3.16 0.02 1.65", "Se -3.16 0.02 -1.65"], "landing_from_above": ["Ga 0.00 -0.04 2.66", "W 3.28 -1.87 0.00", "W 1.49 0.76 -0.01", "Se 3.22 0.01 1.67", "Se 3.21 0.01 -1.67", "W 4.92 0.95 0.00", "W -1.49 0.77 -0.01", "W -3.28 3.76 -0.01", "Se -1.61 2.72 1.64", "Se -1.60 2.73 -1.65", "W 0.00 3.74 0.00", "Se 1.61 2.71 1.64", "Se 1.60 2.72 -1.65", "W 3.28 3.76 0.00", "W -1.62 -4.70 0.00", "W -3.28 -1.87 0.00", "Se -1.58 -2.73 1.66", "Se -1.57 -2.72 -1.64", "W 1.62 -4.70 0.00", "W 0.01 -1.57 0.02", "Se 1.59 -2.73 1.66", "Se 1.57 -2.73 -1.64", "W -4.92 0.95 -0.01", "Se -3.22 0.01 1.67", "Se -3.22 0.01 -1.67"], "top_of_the_path": ["Ga -0.51 0.29 1.11", "W 3.37 -1.94 0.03", "W 1.75 0.64 0.09", "Se 3.39 -0.08 1.75", "Se 3.30 -0.08 -1.69", "W 4.96 0.90 0.00", "W -2.43 1.40 0.17", "W -3.23 4.02 0.01", "Se -1.66 3.12 1.83", "Se -1.66 2.92 -1.68", "W -0.03 3.79 0.04", "Se 1.61 2.70 1.67", "Se 1.56 2.62 -1.57", "W 3.25 3.72 0.00", "W -1.60 -4.68 0.00", "W -3.30 -1.87 0.04", "Se -1.53 -2.74 1.67", "Se -1.49 -2.66 -1.57", "W 1.71 -4.75 0.00", "W 0.32 -1.84 0.09", "Se 1.76 -2.90 1.75", "Se 1.72 -2.82 -1.69", "W -5.10 0.78 0.01", "Se -3.53 -0.12 1.83", "Se -3.36 -0.03 -1.68"]}, "run_times": ["relaxation with r²SCAN+rVV10 in our DFT code (3 atoms): 8 s on 8 vCPUs (AMD EPYC).", "starting structures, relaxed by the learned potential PET-MAD-S 1.6 (79 atoms): 44 s on 4 vCPUs (AMD EPYC).", "r²SCAN+rVV10 relaxations in our DFT code, with searches for lower electronic states, 19 runs (79 to 80 atoms): 139 to 414 s each on 16 vCPUs (AMD EPYC, Intel Xeon).", "a search for resting places and paths, by the learned potential PET-MAD-S 1.6 (80 atoms): 626 s on 8 vCPUs (AMD EPYC).", "r²SCAN+rVV10 climbing elastic band in our DFT code, with a search for lower electronic states at its top, 3 runs (80 atoms): 1,402 to 4,620 s each on 16 vCPUs (AMD EPYC, Intel Xeon).", "single points in our DFT code, with searches for lower electronic states, by r²SCAN+rVV10, rev-vdW-DF2, RPBE, 4 runs (1 to 80 atoms): 396 to 1,361 s each on 16 vCPUs (AMD EPYC, Intel Xeon).", "HSE06+rVV10 single point in our DFT code, started from r²SCAN+rVV10's, with searches for lower electronic states, 4 runs (1 to 80 atoms): 32 to 54 s each on one H200.", "single points in our DFT code, with searches for lower electronic states, by r²SCAN+rVV10 (79 atoms): 480 s on 16 vCPUs (AMD EPYC).", "r²SCAN+rVV10 relaxation of the solid metal in our DFT code (4 atoms): 25 s on 8 vCPUs (AMD EPYC)."]}